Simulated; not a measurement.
{"series": "Capture at the levels of S_C in 4H-SiC", "what_changes": "the charge", "about": "These values are gathered from the members' own records, and the series may have further members that aren't given here. A pair of members is compared in the methods that have both. The methods disagree on it if two put it in opposite orders, each by more than any stated margin, and it's otherwise too close to tell if one is within that margin. Signs are counted likewise. A percentage is null where the mean size is within the margin. Agreement between methods doesn't show that they're right.", "quantities": [{"quantity": "the level above the valence band, in eV", "methods_and_checks": ["DFT, in supercells of 120 to 224 sites, with the screened hybrid HSE06, r²SCAN with 1/ε∞ of exact exchange (DD-r²SCAN), the middle-range hybrid HISS and plain r²SCAN. Each has its own band edges and its own curves, along the line between the two charges' minima. A small v is a vacancy. HSE06's levels passed their lab check, missing 55 measured ones, mostly in Si, Ge and GaN, by 0.13 eV on average (10% of the gap), while HISS's and r²SCAN's failed it. HSE06's differences within a host missed by 0.14 eV, nearly their own mean size, its only three in oxides were about 0.4 eV too shallow, and no gate oxide or silicon nitride was checked."], "members": [{"member": "(+2/+1)", "note": "It lies on the hexagonal site of C.", "HSE06": 2.59, "DD-r²SCAN": 2.68, "HISS": 2.99, "r²SCAN": 2.09}, {"member": "(+1/0)", "note": "It lies on the hexagonal site of C.", "HSE06": 2.77, "DD-r²SCAN": 2.96, "HISS": 3.18, "r²SCAN": 2.36}], "agreement": {"margin": 0.03, "all methods": {"on_each_member's_sign": {"disagree": 0}, "on_each_pair's_order": {"disagree": 0}}, "DD-r²SCAN against HSE06": {"on_each_member's_sign": {"disagree": 0}, "on_each_pair's_order": {"disagree": 0}, "mean_difference": 0.14, "mean_absolute_difference_as_percent_of_the_mean_size": 5.2, "mean_absolute_difference_in_changes_between_members_as_percent_of_their_mean_size": 55.6}, "HISS against HSE06": {"on_each_member's_sign": {"disagree": 0}, "on_each_pair's_order": {"disagree": 0}, "mean_difference": 0.405, "mean_absolute_difference_as_percent_of_the_mean_size": 15.1, "mean_absolute_difference_in_changes_between_members_as_percent_of_their_mean_size": 5.6}, "r²SCAN against HSE06": {"on_each_member's_sign": {"disagree": 0}, "on_each_pair's_order": {"disagree": 0}, "mean_difference": -0.455, "mean_absolute_difference_as_percent_of_the_mean_size": 17.0, "mean_absolute_difference_in_changes_between_members_as_percent_of_their_mean_size": 50.0}}}, {"quantity": "the mean of the two charges' relaxation energies, in eV", "methods_and_checks": ["DFT, in supercells of 120 to 224 sites, with the screened hybrid HSE06, r²SCAN with 1/ε∞ of exact exchange (DD-r²SCAN), the middle-range hybrid HISS and plain r²SCAN. Each has its own band edges and its own curves, along the line between the two charges' minima. A small v is a vacancy. These missed their lab check: 20 in HSE06, mostly in GaN, were too large by 0.17 eV on average (53% of their mean), as an offset and not a factor, though changes within a host were good to 28%."], "members": [{"member": "(+2/+1)", "note": "It lies on the hexagonal site of C. HSE06's, DD-r²SCAN's, HISS's and r²SCAN's rest on an extended curve.", "HSE06": 0.44, "DD-r²SCAN": 0.59, "HISS": 0.59, "r²SCAN": 0.45}, {"member": "(+1/0)", "note": "It lies on the hexagonal site of C.", "HSE06": 0.45, "DD-r²SCAN": 0.51, "HISS": 0.57, "r²SCAN": 0.4}], "agreement": {"margin": 0.03, "all methods": {"on_each_member's_sign": {"disagree": 0}, "on_each_pair's_order": {"agree": 0, "disagree": 0}}, "DD-r²SCAN against HSE06": {"on_each_member's_sign": {"disagree": 0}, "on_each_pair's_order": {"agree": 0, "disagree": 0}, "mean_difference": 0.105, "mean_absolute_difference_as_percent_of_the_mean_size": 23.6, "mean_absolute_difference_in_changes_between_members_as_percent_of_their_mean_size": null}, "HISS against HSE06": {"on_each_member's_sign": {"disagree": 0}, "on_each_pair's_order": {"agree": 0, "disagree": 0}, "mean_difference": 0.135, "mean_absolute_difference_as_percent_of_the_mean_size": 30.3, "mean_absolute_difference_in_changes_between_members_as_percent_of_their_mean_size": null}, "r²SCAN against HSE06": {"on_each_member's_sign": {"disagree": 0}, "on_each_pair's_order": {"agree": 0, "disagree": 0}, "mean_difference": -0.02, "mean_absolute_difference_as_percent_of_the_mean_size": 6.7, "mean_absolute_difference_in_changes_between_members_as_percent_of_their_mean_size": null}}}, {"quantity": "the classical barrier to capturing an electron, in eV, where the level is in the gap and the curves give one under 2.5", "methods_and_checks": ["DFT, in supercells of 120 to 224 sites, with the screened hybrid HSE06, r²SCAN with 1/ε∞ of exact exchange (DD-r²SCAN), the middle-range hybrid HISS and plain r²SCAN. Each has its own band edges and its own curves, along the line between the two charges' minima. A small v is a vacancy. These missed their lab check: half of 16 in HSE06 were 0.12 to 2.3 eV where the measured activation energy is under 0.09, so a high one doesn't show that the real capture is slow."], "members": [{"member": "(+2/+1)", "note": "It lies on the hexagonal site of C. HSE06's, DD-r²SCAN's, HISS's and r²SCAN's rest on an extended curve.", "HISS": 0.09, "r²SCAN": 0.07}, {"member": "(+1/0)", "note": "It lies on the hexagonal site of C. HSE06's, DD-r²SCAN's and HISS's rest on an extended curve.", "HSE06": 0.0, "DD-r²SCAN": 0.02, "HISS": 0.0, "r²SCAN": 0.0}]}, {"quantity": "the classical barrier to capturing a hole, in eV, where the level is in the gap and the curves give one under 2.5", "methods_and_checks": ["DFT, in supercells of 120 to 224 sites, with the screened hybrid HSE06, r²SCAN with 1/ε∞ of exact exchange (DD-r²SCAN), the middle-range hybrid HISS and plain r²SCAN. Each has its own band edges and its own curves, along the line between the two charges' minima. A small v is a vacancy. These missed their lab check: half of 16 in HSE06 were 0.12 to 2.3 eV where the measured activation energy is under 0.09, so a high one doesn't show that the real capture is slow."], "members": [{"member": "(+2/+1)", "note": "It lies on the hexagonal site of C."}, {"member": "(+1/0)", "note": "It lies on the hexagonal site of C."}]}]}